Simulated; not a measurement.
{"formula": "Ge2ON2", "space_group": "Cmc2_1", "property": "piezoelectric response", "method": {"name": "r²SCAN, from the Berry phases and stresses of strained cells, the Born charges and the vibrations at Γ, at 0 K", "program": "our DFT code", "known_error": "In our tests of r²SCAN on three crystals like wurtzite, d₃₃ was 2 to 20% from the measured one, and a soft crystal's coefficients, or those whose electrons' and atoms' parts largely cancel, can be much further off."}, "notes": ["The coefficients are the independent ones of one domain, in Voigt's notation, with x along a and y in the plane of a and b. e is for a held strain, and d for a free crystal.", "The remaining notes are on the crystal's structure and ground state.", "The gap in r²SCAN is typically 20 to 30% too narrow, by our tests."], "caution": "The crystal's structure or ground state is in some doubt; see the notes after the results.", "values": {"largest_longitudinal_e_C_per_m2": 0.33, "largest_longitudinal_d_pC_per_N": 3.0, "largest_shear_d_pC_per_N": 7.5, "size_of_hydrostatic_d_pC_per_N": 1.4, "largest_longitudinal_g_mV_m_per_N": 47.3, "largest_thickness_coupling_k2_percent": 0.6, "largest_shear_thickness_coupling_k2_percent": 3.4, "largest_clamped_film_e31f_C_per_m2": 0.45, "largest_harvesting_figure_GPa": 3.4, "e_C_per_m2": {"e15": 0.27, "e24": 0.1, "e31": 0.08, "e32": -0.13, "e33": -0.33}, "d_pC_per_N": {"d15": 7.5, "d24": 1.0, "d31": 0.9, "d32": -0.9, "d33": -1.4}, "elastic_constants_GPa": {"C11": 182, "C12": 42.9, "C13": 32.0, "C22": 159, "C23": 17.1, "C33": 253, "C44": 105, "C55": 36.8, "C66": 47.2}}, "structure": {"cell": {"a": 9.33, "b": 5.775, "c": 5.124}, "sites": [["Ge", "8b", 0.1751, 0.1542, 0], ["O", "4a", 0, 0.2404, 0.0817], ["N", "8b", 0.2083, 0.1283, 0.6508]], "relaxed_in": "r²SCAN", "starting_structure": "a measured one from the Crystallography Open Database"}, "ground_state": {"method": "r²SCAN", "program": "our DFT code", "energy_above_hull_meV_per_atom": 4, "magnetic_order": "none"}, "notes_on_the_results": {"notes": ["The longitudinal e is largest in size along c, at −0.33 C/m². Of that, +0.50 comes from the electrons with the atoms held, and −0.83 from the atoms' shifts, to which the vibration at 761 cm⁻¹ (86% N and 14% Ge, by kinetic energy) gives −0.99.", "A plate's most nearly longitudinal thickness vibration has a coupling k² of up to 0.6%, with the plate's normal along c. Along it, the static permittivity with the cell held is 7.6, and the stiffness against stretching is 253 GPa. A shear thickness vibration's k² is up to 3.4%, with the normal along a. Its motion is along (x, y, z) = (0.00, 0.00, 1.00), with an e of 0.27 C/m² in size and a stiffness at zero field of 36.8 GPa. The static permittivity along that normal is 6.6.", "In a film that its substrate holds in the plane, the transverse coefficient e₃₁,f, which is the charge on its faces for a stretch in the plane, is up to 0.45 C/m² in size, with the film's normal along (x, y, z) = (0.92, 0.00, 0.39). With that normal, e₃₁,f is −0.45 C/m² for a stretch along (x, y, z) = (−0.39, 0.00, 0.92), against −0.08 for one across that. Of the −0.45, +0.50 comes from the electrons with the atoms held, and −0.95 from the atoms' shifts. The harvesting figure e₃₁,f²/ε is up to 3.4 GPa, with the normal along (x, y, z) = (0.92, 0.00, 0.39), where the film's relative permittivity is 6.8.", "In size, the largest longitudinal d is 3.0 pC/N, along (x, y, z) = (0.85, 0.00, 0.53). The largest voltage coefficient g of a plate with electrodes on its faces, which is d over the free crystal's permittivity, both along its normal, is 47.3 mV m/N, along (x, y, z) = (0.85, 0.00, 0.52). The largest shear coefficient of any cut is 7.5 pC/N in size, with the field along a, and the shear in a plane that contains the field. The hydrostatic coefficient, which is the polarisation that an equal pressure on all sides gives, is 1.4 pC/N in size. For a field along the polar axis, in whichever sense gives the larger result, the least of the three principal strain coefficients is −0.9 pC/N.", "The remaining notes are on the crystal's structure and ground state.", "Only estimates put some other structures of this formula higher, so one may still be lower. They rest partly on a stored DFT result in VASP's r²SCAN, shifted by a fit to the scale of our DFT code's r²SCAN, and partly on structures that a learned potential relaxed, and DFT didn't."]}, "run_times": {"this_property": ["Our DFT code, r²SCAN DFPT Γ-point phonons, permittivity and Born charges with their ground state (10 atoms, 72 k-points, further k-points of its own for the field's response): 11 s on 16 vCPUs (AMD EPYC).", "Our DFT code, r²SCAN single point with Berry-phase polarisation, 7 runs (10 atoms, 5×5×5 k-mesh): 17 to 23 s each on 4 vCPUs (AMD EPYC), summing to 2.4 min.", "Together these used 13 vCPU-minutes."]}}